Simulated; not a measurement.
{"material": "amorphous SiO₂/largely crystalline HfO₂ with an oxide layer of 50% Dy and 50% La", "family": "dipole layers between amorphous silica and largely crystalline hafnia", "design": {"dopant": "La", "codopant": "Dy", "share": 50}, "added_cations_1e14_per_cm2": {"Dy": 3.63, "La": 3.63}, "method": "Learned potentials made this structure. NEP89 quenched the two films, and PET-MAD relaxed them, and then, with every mass set to 25 u, melted the middle of the stack at 5000 K, held it at 3200 K for 4.5 ps, cooled it to 1400 K in 9 ps and then to 100 K, and relaxed it. r²SCAN in our DFT code at 500 eV (PAW, Γ point, dipole correction) then relaxed it for up to 12 steps, towards 0.12 eV/Å. Atoms tagged 0 stayed where the potentials put them, and those tagged 2 moved as one body. The undoped stacks' and crystalline oxides' values were calculated beforehand in our DFT code, with the same PAW files. A threshold shift is the vacuum step of a blank, which is the same stack with a layer of HfO₂, less this stack's. The learned potential is poor for open 4f shells, so it melted Y in place of Dy, and only the DFT relaxation tells the two apart. There Dy is trivalent, with its 4f electrons held in the core, so their levels are left out of the gap.", "check_against_measurements": "This method missed its check: for six elements, differences between mean shifts were 0.32 V off, where 0.25 was allowed and predicting no change gives 0.44. That supports a large change's direction, and not its size. The other quantities are unchecked. Measured with Dy alone, in other stacks: about −0.25 V from a 1 nm cap, of which an unknown share reached the interface (Van Elshocht et al., Journal of Vacuum Science and Technology B 27, 209, 2009).", "limits": "There is no silicon channel, gate metal or fixed charge, and the layer was put at the interface by hand. The potentials have no explicit long-range electrostatics. PET-MAD's energies favour large dipoles more than r²SCAN's do, so it probably exaggerates differences between layers. The slab's free faces can set its gap. The melt's height is fixed by an assumed volume for each oxide, which the added thickness mostly repeats.", "note": "This is one small glass. Its step scatters from glass to glass by 0.6 to 1.2 V, depending on the layer, so only the mean of many is a prediction. A state's shares are as our DFT code divides it among the atoms, and another division would give other shares.", "caution": "Some of these results are doubtful; see the notes after them.", "zero_of_the_shifts": "The blank only adds HfO₂ to HfO₂, which should shift nothing, yet its vacuum step lies 0.26 ± 0.05 V from that of the stack with no layer, for an unknown cause. So the zero of these shifts is unsure by about that much, and those from the blank were mostly more negative than the measured ones.", "threshold_shift_of_all_cells_V": {"mean": -0.479, "standard_error": 0.073, "cells": 128, "mean_from_the_stack_with_no_layer": -0.215}, "r2SCAN": {"vacuum_step_hafnia_less_silica_eV": -1.096, "slab_gap_eV": 4.254, "highest_filled_state_shares": {"Si": 0.0, "O": 0.94, "Hf": 0.03, "La": 0.0, "Dy": 0.03}, "lowest_empty_state_shares": {"Si": 0.03, "O": 0.45, "Hf": 0.08, "La": 0.31, "Dy": 0.13}, "threshold_shift_V": -0.52, "largest_force_left_eV_per_angstrom": 0.443, "dopants": {"Dy": {"effective_coordination_number": 5.42, "oxygen_bond_angstrom": 2.284, "share_of_its_oxygens_on_Si": 0.12, "share_of_its_oxygens_on_Hf": 0.69}, "La": {"effective_coordination_number": 4.26, "oxygen_bond_angstrom": 2.366, "share_of_its_oxygens_on_Si": 0.53, "share_of_its_oxygens_on_Hf": 0.41}}, "Si_O_Si_bridges": 44, "oxygens_on_one_Si": 8, "O_O_bonds": 0}, "structure_from_the_learned_potentials": {"cell_angstrom": [10.5, 10.5, 29.0], "elements": "Si O Si O O O O O O Si O O O O Si Si O Si O Si O O O O Si O Si Si O O Si O O Si Si Si O O O Si O Si O O O Si Si Si Si O O O O O O O O O O O Si Si O O Si O O Si O O O O Hf O O O O O O O O O O O Hf Hf Hf O Hf O O O O O Hf Hf O O Hf O Hf O O O Hf O O O O Hf Hf O O Hf O O O O Hf Hf O O Hf Hf O O Hf O O Hf O O O Hf Hf O O O Hf O Hf O Hf O O La Dy O O Dy La O La Dy O La O O O O O O O Dy", "tags": "11101010110010101110000110000110000010011010110111100110111000100001110011112122211211121222111221212222121122212221211121121112211112211221222211111111111111111111", "positions_angstrom": [[5.085, 0.041, 12.694], [10.385, 1.079, 10.209], [10.255, 1.054, 11.884], [9.895, 1.526, 5.99], [5.384, 4.439, 12.244], [2.95, 8.216, 5.267], [6.096, 9.624, 11.847], [3.954, 6.67, 8.692], [6.141, 1.046, 13.467], [7.708, 1.575, 13.282], [7.539, 0.433, 5.221], [5.524, 9.154, 5.192], [0.614, 10.314, 12.447], [8.316, 4.594, 7.633], [6.808, 9.028, 10.565], [4.426, 3.384, 8.515], [3.188, 3.181, 12.432], [7.192, 4.612, 8.819], [2.096, 2.256, 10.28], [0.412, 2.685, 6.532], [1.203, 8.597, 7.179], [1.874, 0.763, 8.157], [1.94, 2.366, 6.116], [7.305, 6.116, 9.418], [8.153, 6.439, 10.759], [10.326, 4.081, 5.968], [7.068, 9.426, 5.663], [8.041, 10.284, 8.262], [0.317, 2.795, 8.161], [5.722, 8.338, 9.621], [3.487, 2.282, 11.099], [9.375, 7.399, 7.213], [2.1, 6.208, 6.762], [9.219, 7.242, 5.595], [4.06, 9.236, 5.922], [2.875, 1.327, 6.967], [8.253, 1.62, 14.811], [3.12, 4.274, 8.187], [8.546, 5.795, 5.27], [6.912, 4.175, 11.792], [4.09, 0.87, 11.636], [1.636, 7.568, 5.989], [7.648, 5.602, 12.047], [5.764, 4.244, 8.162], [7.26, 3.741, 10.234], [4.206, 4.187, 13.368], [8.265, 1.59, 6.098], [4.245, 8.256, 8.955], [0.547, 6.744, 10.294], [4.542, 2.946, 10.073], [7.573, 10.21, 9.774], [0.289, 7.352, 5.063], [3.415, 0.221, 5.923], [1.244, 6.902, 11.728], [3.167, 8.877, 9.955], [9.588, 9.929, 7.926], [7.571, 3.11, 12.793], [4.809, 3.443, 14.659], [7.975, 8.005, 11.04], [7.849, 1.303, 7.677], [10.303, 8.498, 7.976], [2.657, 5.803, 8.236], [1.459, 5.853, 9.314], [7.112, 9.356, 7.295], [8.732, 4.411, 6.089], [4.313, 8.902, 7.473], [8.168, 8.371, 5.061], [0.994, 1.701, 9.196], [0.154, 2.463, 12.566], [0.101, 8.109, 9.525], [4.19, 2.051, 7.613], [7.878, 3.098, 5.596], [4.176, 9.955, 18.376], [5.853, 3.739, 18.095], [0.718, 6.039, 20.318], [7.561, 9.802, 16.524], [0.766, 4.294, 23.938], [4.242, 3.326, 19.982], [4.267, 4.294, 23.938], [0.767, 9.543, 23.938], [9.519, 1.885, 21.929], [4.291, 0.772, 20.247], [0.528, 7.399, 15.668], [7.767, 9.542, 23.938], [7.768, 10.054, 18.523], [4.155, 4.938, 18.34], [6.083, 7.432, 19.848], [4.268, 9.542, 23.938], [2.405, 7.524, 19.842], [6.018, 9.86, 22.118], [6.016, 1.887, 21.929], [9.518, 9.859, 22.118], [9.526, 8.831, 18.097], [7.847, 8.561, 20.035], [0.81, 4.73, 18.792], [2.516, 8.392, 23.509], [4.264, 7.102, 23.876], [4.277, 9.068, 16.534], [9.518, 3.143, 23.511], [6.535, 6.372, 18.161], [4.268, 5.727, 22.408], [7.77, 4.293, 23.939], [7.77, 7.101, 23.879], [4.269, 1.853, 23.885], [9.493, 7.418, 19.77], [2.517, 4.612, 22.12], [4.159, 8.547, 19.908], [0.241, 4.245, 15.003], [9.518, 4.607, 22.116], [6.018, 3.142, 23.512], [9.518, 8.392, 23.509], [7.716, 0.796, 20.25], [0.768, 7.101, 23.882], [4.269, 0.48, 22.413], [2.512, 7.138, 21.925], [4.334, 6.027, 20.065], [0.768, 1.852, 23.884], [2.544, 0.837, 18.292], [7.766, 4.732, 18.43], [0.729, 10.135, 18.443], [2.519, 1.89, 21.93], [5.892, 0.987, 18.129], [9.514, 2.169, 19.849], [2.518, 3.144, 23.513], [0.682, 8.584, 20.02], [2.312, 8.813, 18.147], [2.589, 2.172, 19.81], [6.019, 4.61, 22.12], [6.018, 7.136, 21.926], [5.91, 2.187, 19.784], [7.826, 5.989, 20.274], [7.736, 3.273, 19.829], [9.389, 0.94, 18.264], [7.769, 0.477, 22.411], [0.767, 5.729, 22.408], [0.832, 3.302, 20.195], [9.579, 6.003, 18.181], [7.768, 1.851, 23.88], [0.769, 0.48, 22.412], [9.81, 3.491, 18.194], [7.77, 5.727, 22.409], [9.521, 7.135, 21.927], [6.018, 8.392, 23.508], [2.519, 9.864, 22.121], [6.037, 8.907, 18.426], [10.113, 2.25, 16.068], [9.476, 9.049, 15.761], [2.238, 6.22, 18.26], [0.46, 0.066, 16.42], [2.659, 7.497, 16.372], [1.065, 4.536, 12.895], [9.68, 5.912, 10.58], [2.36, 9.005, 12.024], [9.48, 5.814, 15.866], [0.706, 0.78, 20.192], [6.251, 2.462, 16.034], [8.659, 0.737, 12.293], [8.064, 7.325, 15.425], [3.155, 5.362, 13.668], [2.483, 3.689, 18.181], [4.364, 6.153, 16.73], [4.098, 9.62, 13.52], [7.974, 4.126, 16.475], [6.159, 7.849, 16.448]]}, "structure_after_r2SCAN": {"cell_angstrom": [10.5, 10.5, 29.0], "elements": "Si O Si O O O O O O Si O O O O Si Si O Si O Si O O O O Si O Si Si O O Si O O Si Si Si O O O Si O Si O O O Si Si Si Si O O O O O O O O O O O Si Si O O Si O O Si O O O O Hf O O O O O O O O O O O Hf Hf Hf O Hf O O O O O Hf Hf O O Hf O Hf O O O Hf O O O O Hf Hf O O Hf O O O O Hf Hf O O Hf Hf O O Hf O O Hf O O O Hf Hf O O O Hf O Hf O Hf O O La Dy O O Dy La O La Dy O La O O O O O O O Dy", "tags": "11101010110010101110000110000110000010011010110111100110111000100001110011112122211211121222111221212222121122212221211121121112211112211221222211111111111111111111", "positions_angstrom": [[5.174, 0.13, 12.735], [10.356, 1.132, 10.197], [10.363, 1.153, 11.881], [9.895, 1.526, 5.99], [5.361, 4.579, 12.052], [2.95, 8.216, 5.267], [6.07, 9.661, 11.819], [3.954, 6.67, 8.692], [6.257, 1.156, 13.383], [7.794, 1.735, 13.245], [7.539, 0.433, 5.221], [5.524, 9.154, 5.192], [0.856, 10.484, 12.374], [8.316, 4.594, 7.633], [6.799, 9.062, 10.55], [4.426, 3.384, 8.515], [3.149, 3.284, 12.315], [7.193, 4.637, 8.8], [2.104, 2.219, 10.258], [0.412, 2.685, 6.532], [1.203, 8.597, 7.179], [1.874, 0.763, 8.157], [1.94, 2.366, 6.116], [7.323, 6.151, 9.387], [8.163, 6.495, 10.725], [10.326, 4.081, 5.968], [7.068, 9.426, 5.663], [8.041, 10.284, 8.262], [0.317, 2.795, 8.161], [5.73, 8.337, 9.613], [3.473, 2.283, 11.091], [9.375, 7.399, 7.213], [2.1, 6.208, 6.762], [9.219, 7.242, 5.595], [4.06, 9.236, 5.922], [2.875, 1.327, 6.967], [8.339, 1.851, 14.758], [3.12, 4.274, 8.187], [8.546, 5.795, 5.27], [6.898, 4.275, 11.724], [4.074, 0.897, 11.739], [1.636, 7.568, 5.989], [7.639, 5.692, 12.026], [5.764, 4.244, 8.162], [7.304, 3.786, 10.209], [4.115, 4.392, 13.116], [8.265, 1.59, 6.098], [4.25, 8.254, 8.954], [0.55, 6.83, 10.269], [4.56, 2.905, 10.062], [7.569, 10.245, 9.773], [0.289, 7.352, 5.063], [3.415, 0.221, 5.923], [1.203, 7.088, 11.694], [3.176, 8.902, 9.941], [9.588, 9.929, 7.926], [7.55, 3.241, 12.746], [4.65, 3.733, 14.466], [7.979, 8.054, 11.03], [7.849, 1.303, 7.677], [10.303, 8.498, 7.976], [2.657, 5.803, 8.236], [1.461, 5.902, 9.322], [7.112, 9.356, 7.295], [8.732, 4.411, 6.089], [4.313, 8.902, 7.473], [8.168, 8.371, 5.061], [0.989, 1.7, 9.187], [0.164, 2.597, 12.536], [0.069, 8.17, 9.522], [4.19, 2.051, 7.613], [7.878, 3.098, 5.596], [3.417, 10.938, 18.147], [5.059, 4.603, 17.715], [-0.074, 6.963, 19.982], [6.726, 10.752, 16.259], [-0.017, 5.272, 23.61], [3.507, 4.317, 19.673], [3.485, 5.272, 23.61], [-0.016, 10.521, 23.611], [8.736, 2.862, 21.601], [3.521, 1.774, 19.92], [-0.266, 8.162, 15.415], [6.985, 10.52, 23.61], [6.972, 10.927, 18.29], [3.462, 5.951, 17.911], [5.242, 8.373, 19.526], [3.486, 10.52, 23.61], [1.674, 8.414, 19.559], [5.235, 10.838, 21.791], [5.233, 2.865, 21.601], [8.736, 10.837, 21.79], [8.714, 9.672, 17.848], [7.038, 9.461, 19.746], [0.08, 5.653, 18.419], [1.734, 9.37, 23.181], [3.481, 8.08, 23.548], [3.416, 10.179, 16.269], [8.736, 4.121, 23.183], [5.472, 7.209, 17.843], [3.485, 6.705, 22.08], [6.987, 5.271, 23.611], [6.987, 8.079, 23.551], [3.486, 2.831, 23.558], [8.696, 8.272, 19.449], [1.734, 5.59, 21.792], [3.424, 9.513, 19.696], [-0.253, 4.916, 14.682], [8.736, 5.585, 21.788], [5.235, 4.12, 23.184], [8.736, 9.37, 23.182], [6.979, 1.758, 19.928], [-0.015, 8.079, 23.555], [3.486, 1.458, 22.085], [1.729, 8.116, 21.597], [3.492, 6.988, 19.726], [-0.014, 2.83, 23.556], [1.712, 1.828, 17.995], [6.868, 5.732, 18.014], [-0.054, 10.954, 18.286], [1.737, 2.868, 21.602], [5.201, 1.873, 17.895], [8.812, 3.089, 19.457], [1.735, 4.122, 23.185], [-0.115, 9.467, 19.752], [1.618, 9.774, 18.023], [1.853, 3.187, 19.491], [5.236, 5.588, 21.792], [5.236, 8.113, 21.599], [5.168, 3.183, 19.462], [7.016, 6.931, 19.911], [7.058, 4.214, 19.323], [8.67, 1.749, 17.918], [6.986, 1.455, 22.083], [-0.016, 6.707, 22.081], [0.085, 4.285, 19.891], [8.777, 6.795, 17.838], [6.985, 2.829, 23.553], [-0.014, 1.458, 22.084], [9.398, 4.181, 17.682], [6.987, 6.704, 22.081], [8.738, 8.113, 21.599], [5.235, 9.37, 23.181], [1.736, 10.842, 21.793], [5.229, 9.795, 18.084], [10.169, 2.861, 15.89], [8.689, 9.874, 15.586], [1.454, 7.193, 17.932], [-0.011, 0.564, 16.231], [1.751, 8.61, 16.17], [0.935, 4.783, 12.784], [9.699, 5.972, 10.589], [2.5, 9.033, 12.051], [8.757, 6.538, 15.416], [-0.073, 1.732, 19.916], [6.093, 2.945, 15.884], [8.768, 0.798, 12.346], [7.297, 8.138, 15.278], [3.088, 5.597, 13.278], [1.79, 4.663, 17.823], [3.454, 7.213, 16.291], [4.323, 9.677, 13.703], [7.283, 5.009, 16.193], [5.246, 8.844, 15.984]]}, "notes_on_the_results": {"known_limit": "Where our DFT code holds a lanthanide's 4f shell in the core, it uses pslibrary's PAW files with an added f projector. That projector was set by agreement with VASP, so a repeat in VASP isn't wholly independent. "}, "run_times": ["melt and quench of 2 cells with the learned potential PET-MAD, 64 runs (164 atoms): 2,774 to 5,912 s each on 4 vCPUs (AMD EPYC, Intel Xeon).", "r²SCAN relaxation in our DFT code, 128 runs (164 atoms): 111 to 2,070 s each on 16 vCPUs (AMD EPYC, Intel Xeon).", "HSE06 single point in our DFT code, 4 runs (164 atoms): 469 to 1,177 s each on 16 vCPUs (AMD EPYC, Intel Xeon)."]}